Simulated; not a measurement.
{"formula": "BiNbO4", "space_group": "Pnna", "property": "the electronic and static permittivities, Born charges and optical vibrations at Γ", "method": {"name": "the dielectric response, starting from the crystal as relaxed in revPBE", "program": "our DFT code", "run_in": "revPBE", "as_run": ["Our DFT code calculated the response to a field and the vibrations at Γ by perturbation theory in revPBE, for the relaxed crystal."], "by_quantity": ["birefringence: revPBE, of the electrons alone, at long wavelengths; in size", "refractive index: revPBE, of the electrons alone, at long wavelengths"], "in_general": "Perturbation theory gives the electronic permittivity and, except in most magnets, the Born charges. Where it can't take the ground state's functional, another stands in. Harmonic vibrations give the ions' part. Against measurements, r²SCAN's electronic permittivity was typically 5% off (HSE06's 2%), at worst 31% high or 66% low, and the top frequency 3%. Across 120 crystals, r²SCAN's static permittivity was typically 4% off below 20, and 21% above. Our DFT code gives the electrons' response and force constants. A repeat uses VASP. Our own scripts take slopes where runs give only forces or Berry phases, impose symmetry and sum rules, find the modes, and apply Gonze and Lee's formulas."}, "notes": ["Our DFT code calculated the response to a field and the vibrations at Γ by perturbation theory in revPBE, for the relaxed crystal."], "values": {"electronic_permittivity": 5.66, "static_permittivity": 44.9, "refractive_index": 2.378, "birefringence": 0.098, "lowest_optical_vibration_at_Γ_in_cm⁻¹": 27, "highest_vibration_at_Γ_without_the_longitudinal_shift_in_cm⁻¹": 842, "highest_vibration_at_Γ_with_the_longitudinal_shift_in_cm⁻¹": 842}, "structure": {"cell": {"a": 5.881, "b": 11.903, "c": 5.134}, "sites": [["Bi", "4c", 0.25, 0, 0.2067], ["Nb", "4d", 0.6509, 0.25, 0.25], ["O", "8e", 0.0801, 0.0986, 0.9087], ["O", "8e", 0.1515, 0.6966, 0.001]], "relaxed_in": "revPBE", "starting_structure": "a measured one from the Crystallography Open Database"}, "notes_on_the_results": {"notes": ["Electronic permittivity ε∞, with the ions held: 5.44 along a, 5.90 along b and 5.62 along c, with a mean of 5.66. Well below the gap and above the vibrations, the mean gives a refractive index of 2.378, and the birefringence is 0.098.", "Born charges in e, as means over directions: Bi +4.37 (principal values +3.74, +4.31 and +5.05), Nb +6.82 (principal values +5.92, +6.99 and +7.53), O1 −2.82 (principal values −4.73, −2.81 and −0.93), O2 −2.77 (principal values −5.28, −1.90 and −1.12).", "Static permittivity, with the ions free and the cell held: 20.2 along a, 90.9 along b and 23.7 along c, with a mean of 44.9. Of the 39.3 that the ions add to the mean, 9.86 comes from the vibration at 35 cm⁻¹ (kinetic energy 76% Bi and 22% O), 8.60 from that at 94 cm⁻¹ (61% O, 29% Bi and 10% Nb) and 5.58 from that at 114 cm⁻¹ (72% O and 22% Bi). The polar vibrations' mean frequency, weighted by what each adds and taken over inverse squares, is 64 cm⁻¹.", "Optical vibrations at Γ, without the longitudinal shift, run from 27 to 842 cm⁻¹, and number 69. The lowest one's kinetic energy is 76% Bi, 13% O and 12% Nb, and the highest one's 95% O. With the field that a long polar wave brings, the polar vibrations reach 760 cm⁻¹ at most, so the highest frequency is still the 842 of one that isn't polar."]}, "run_times": {"this_calculation": ["Our DFT code, revPBE DFPT Γ-point phonons, permittivity and Born charges with their ground state (24 atoms, 24 k-points, 24-point k-mesh for the density and further k-points of its own for the field's response): 61 s on 16 vCPUs (Intel Xeon).", "Our DFT code, revPBE DFPT Γ-point phonons with their ground state (24 atoms, 108 k-points): 71 s on 16 vCPUs (AMD EPYC).", "Together these used 35 vCPU-minutes."]}}